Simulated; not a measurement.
{"formula": "ZnSiO3", "space_group": "C2/c", "property": "infrared spectrum", "method": {"name": "r²SCAN, from the harmonic vibrations at Γ and the Born charges", "program": "dft", "known_error": "In our tests of r²SCAN on 200 measured infrared and Raman lines of 41 crystals, half of the frequencies were within 1.6% and nine in ten within 7%, soft ones worst, but no intensity was compared with a measurement."}, "notes": ["By symmetry, the optical modes are 14Ag + 16Bg, seen in Raman spectra alone; and 13Au + 14Bu, seen in infrared spectra alone.", "Only a few kinds of bond are examined in naming a mode's motion, so it may also stretch others.", "The lines are at their harmonic, transverse frequencies. Stability away from Γ wasn't calculated. Intensities are areas, averaged over directions and for a mole of the formula as it's written. A relative one has the largest as 100, and is null where symmetry forbids the line. Brackets give the direction of the field that is absorbed. Only the main shares of the kinetic energy are given.", "The remaining notes are on the crystal's structure and ground state.", "The measured crystal that matches it was made under high pressure, and may be only metastable at normal pressure.", "The gap in r²SCAN is typically 20 to 30% too narrow, by our tests."], "caution": "Some of these results are doubtful; see the notes after them.", "values": {"infrared_active_lines": 27, "strongest_line_cm-1": 895, "its_intensity_km_per_mol": 730, "total_intensity_km_per_mol": 3458, "highest_polar_longitudinal_frequency_cm-1": 1125, "lines": [{"frequency_cm-1": 97, "symmetry": "Bg", "relative_intensity": null, "raman_active": true, "kinetic_energy": "Zn 83%"}, {"frequency_cm-1": 105, "symmetry": "Bu (⊥ b)", "relative_intensity": 0, "raman_active": false, "kinetic_energy": "Zn 48%, O 44%"}, {"frequency_cm-1": 107, "symmetry": "Ag", "relative_intensity": null, "raman_active": true, "kinetic_energy": "Zn 79%, O 17%"}, {"frequency_cm-1": 118, "symmetry": "Bg", "relative_intensity": null, "raman_active": true, "kinetic_energy": "Zn 78%"}, {"frequency_cm-1": 125, "symmetry": "Ag", "relative_intensity": null, "raman_active": true, "kinetic_energy": "Zn 53%, O 33%"}, {"frequency_cm-1": 129, "symmetry": "Bu (⊥ b)", "relative_intensity": 0, "raman_active": false, "kinetic_energy": "Zn 64%, O 33%"}, {"frequency_cm-1": 136, "symmetry": "Bg", "relative_intensity": null, "raman_active": true, "kinetic_energy": "Zn 64%, O 28%"}, {"frequency_cm-1": 139, "symmetry": "Ag", "relative_intensity": null, "raman_active": true, "kinetic_energy": "Zn 42%, O 39%, Si 19%"}, {"frequency_cm-1": 141, "symmetry": "Au (∥ b)", "relative_intensity": 9, "raman_active": false, "kinetic_energy": "Zn 68%, O 23%"}, {"frequency_cm-1": 153, "symmetry": "Bg", "relative_intensity": null, "raman_active": true, "kinetic_energy": "O 65%, Si 19%, Zn 16%"}, {"frequency_cm-1": 160, "symmetry": "Au (∥ b)", "relative_intensity": 2, "raman_active": false, "kinetic_energy": "Zn 69%, O 25%"}, {"frequency_cm-1": 195, "symmetry": "Bu (⊥ b)", "relative_intensity": 17, "raman_active": false, "kinetic_energy": "Zn 47%, O 42%"}, {"frequency_cm-1": 209, "symmetry": "Au (∥ b)", "relative_intensity": 10, "raman_active": false, "kinetic_energy": "O 80%"}, {"frequency_cm-1": 227, "symmetry": "Bg", "relative_intensity": null, "raman_active": true, "kinetic_energy": "Zn 57%, O 29%"}, {"frequency_cm-1": 232, "symmetry": "Bu (⊥ b)", "relative_intensity": 3, "raman_active": false, "kinetic_energy": "Zn 56%, O 41%"}, {"frequency_cm-1": 234, "symmetry": "Ag", "relative_intensity": null, "raman_active": true, "kinetic_energy": "O 66%, Si 26%"}, {"frequency_cm-1": 250, "symmetry": "Bg", "relative_intensity": null, "raman_active": true, "kinetic_energy": "O 58%, Zn 36%"}, {"frequency_cm-1": 259, "symmetry": "Ag", "relative_intensity": null, "raman_active": true, "kinetic_energy": "O 62%, Si 27%"}, {"frequency_cm-1": 282, "symmetry": "Bu (⊥ b)", "relative_intensity": 4, "raman_active": false, "kinetic_energy": "O 59%, Zn 32%"}, {"frequency_cm-1": 290, "symmetry": "Bu (⊥ b)", "relative_intensity": 7, "raman_active": false, "kinetic_energy": "O 82%"}, {"frequency_cm-1": 305, "symmetry": "Bg", "relative_intensity": null, "raman_active": true, "kinetic_energy": "O 74%, Zn 24%"}, {"frequency_cm-1": 306, "symmetry": "Ag", "relative_intensity": null, "raman_active": true, "kinetic_energy": "O 96%"}, {"frequency_cm-1": 315, "symmetry": "Au (∥ b)", "relative_intensity": 1, "raman_active": false, "kinetic_energy": "O 89%"}, {"frequency_cm-1": 336, "symmetry": "Ag", "relative_intensity": null, "raman_active": true, "kinetic_energy": "O 80%, Si 19%"}, {"frequency_cm-1": 338, "symmetry": "Bu (⊥ b)", "relative_intensity": 1, "raman_active": false, "kinetic_energy": "O 53%, Zn 27%, Si 21%"}, {"frequency_cm-1": 355, "symmetry": "Au (∥ b)", "relative_intensity": 3, "raman_active": false, "kinetic_energy": "O 95%"}, {"frequency_cm-1": 362, "symmetry": "Bg", "relative_intensity": null, "raman_active": true, "kinetic_energy": "O 87%"}, {"frequency_cm-1": 392, "symmetry": "Ag", "relative_intensity": null, "raman_active": true, "kinetic_energy": "O 86%"}, {"frequency_cm-1": 420, "symmetry": "Au (∥ b)", "relative_intensity": 3, "raman_active": false, "kinetic_energy": "Si 51%, O 48%"}, {"frequency_cm-1": 430, "symmetry": "Bu (⊥ b)", "relative_intensity": 6, "raman_active": false, "kinetic_energy": "O 79%"}, {"frequency_cm-1": 431, "symmetry": "Bg", "relative_intensity": null, "raman_active": true, "kinetic_energy": "O 49%, Si 41%"}, {"frequency_cm-1": 453, "symmetry": "Bg", "relative_intensity": null, "raman_active": true, "kinetic_energy": "O 80%"}, {"frequency_cm-1": 471, "symmetry": "Au (∥ b)", "relative_intensity": 15, "raman_active": false, "kinetic_energy": "O 76%, Si 24%"}, {"frequency_cm-1": 482, "symmetry": "Bu (⊥ b)", "relative_intensity": 52, "raman_active": false, "kinetic_energy": "O 76%, Si 21%"}, {"frequency_cm-1": 487, "symmetry": "Au (∥ b)", "relative_intensity": 2, "raman_active": false, "kinetic_energy": "O 91%"}, {"frequency_cm-1": 518, "symmetry": "Ag", "relative_intensity": null, "raman_active": true, "kinetic_energy": "O 65%, Si 33%"}, {"frequency_cm-1": 533, "symmetry": "Bg", "relative_intensity": null, "raman_active": true, "kinetic_energy": "O 90%"}, {"frequency_cm-1": 538, "symmetry": "Ag", "relative_intensity": null, "raman_active": true, "kinetic_energy": "O 86%"}, {"frequency_cm-1": 539, "symmetry": "Au (∥ b)", "relative_intensity": 5, "raman_active": false, "kinetic_energy": "O 94%"}, {"frequency_cm-1": 554, "symmetry": "Bg", "relative_intensity": null, "raman_active": true, "kinetic_energy": "O 63%, Si 24%"}, {"frequency_cm-1": 555, "symmetry": "Bu (⊥ b)", "relative_intensity": 14, "raman_active": false, "kinetic_energy": "O 67%, Si 19%"}, {"frequency_cm-1": 627, "symmetry": "Bu (⊥ b)", "relative_intensity": 17, "raman_active": false, "kinetic_energy": "O 53%, Si 44%"}, {"frequency_cm-1": 661, "symmetry": "Ag", "relative_intensity": null, "raman_active": true, "kinetic_energy": "O 67%, Si 33%"}, {"frequency_cm-1": 776, "symmetry": "Au (∥ b)", "relative_intensity": 4, "raman_active": false, "kinetic_energy": "Si 84%, O 16%", "motion": "stretches Si–O"}, {"frequency_cm-1": 783, "symmetry": "Bg", "relative_intensity": null, "raman_active": true, "kinetic_energy": "Si 83%, O 17%", "motion": "stretches Si–O"}, {"frequency_cm-1": 837, "symmetry": "Au (∥ b)", "relative_intensity": 28, "raman_active": false, "kinetic_energy": "O 78%, Si 21%", "motion": "stretches Si–O"}, {"frequency_cm-1": 855, "symmetry": "Bg", "relative_intensity": null, "raman_active": true, "kinetic_energy": "O 81%, Si 19%", "motion": "stretches Si–O"}, {"frequency_cm-1": 895, "symmetry": "Bu (⊥ b)", "relative_intensity": 100, "raman_active": false, "kinetic_energy": "O 64%, Si 36%", "motion": "stretches Si–O"}, {"frequency_cm-1": 933, "symmetry": "Ag", "relative_intensity": null, "raman_active": true, "kinetic_energy": "O 56%, Si 43%", "motion": "stretches Si–O"}, {"frequency_cm-1": 968, "symmetry": "Bg", "relative_intensity": null, "raman_active": true, "kinetic_energy": "O 63%, Si 37%", "motion": "stretches Si–O"}, {"frequency_cm-1": 975, "symmetry": "Bu (⊥ b)", "relative_intensity": 17, "raman_active": false, "kinetic_energy": "O 65%, Si 34%", "motion": "stretches Si–O"}, {"frequency_cm-1": 984, "symmetry": "Ag", "relative_intensity": null, "raman_active": true, "kinetic_energy": "O 71%, Si 29%", "motion": "stretches Si–O"}, {"frequency_cm-1": 999, "symmetry": "Au (∥ b)", "relative_intensity": 27, "raman_active": false, "kinetic_energy": "O 64%, Si 36%", "motion": "stretches Si–O"}, {"frequency_cm-1": 1011, "symmetry": "Bu (⊥ b)", "relative_intensity": 90, "raman_active": false, "kinetic_energy": "O 75%, Si 25%", "motion": "stretches Si–O"}, {"frequency_cm-1": 1016, "symmetry": "Ag", "relative_intensity": null, "raman_active": true, "kinetic_energy": "O 76%, Si 24%", "motion": "stretches Si–O"}, {"frequency_cm-1": 1060, "symmetry": "Au (∥ b)", "relative_intensity": 36, "raman_active": false, "kinetic_energy": "O 87%", "motion": "stretches Si–O"}, {"frequency_cm-1": 1066, "symmetry": "Bg", "relative_intensity": null, "raman_active": true, "kinetic_energy": "O 86%", "motion": "stretches Si–O"}]}, "structure": {"cell": {"a": 9.8, "b": 9.204, "c": 5.294, "beta": 111.73}, "sites": [["Zn", "4e", 0, 0.109, 0.25], ["Zn", "4e", 0, 0.7661, 0.25], ["Si", "8f", 0.1976, 0.4154, 0.2334], ["O", "8f", 0.1207, 0.2606, 0.1253], ["O", "8f", 0.1231, 0.0865, 0.644], ["O", "8f", 0.1448, 0.4735, 0.4737]], "relaxed_in": "r²SCAN", "starting_structure": "a calculated one from the Materials Project"}, "ground_state": {"method": "r²SCAN", "program": "dft", "energy_above_hull_meV_per_atom": 28, "magnetic_order": "none"}, "notes_on_the_results": {"notes": ["The second strongest line, at 1011 cm⁻¹, is 90% as strong as the strongest, so a small error could make them change places.", "The Born charges, as means over directions and each element's atoms, are 2.20 for Zn, 3.35 for Si and −1.85 for O. A line's dipole needn't follow from the mean Born charges, since their principal values run from −2.90 to −1.20 for O.", "The remaining notes are on the crystal's structure and ground state.", "The crystal's relaxation began in space group P2_1/c with 40 atoms in the primitive cell, and ended within 0.03 Å of the higher symmetry of space group C2/c."]}, "run_times": {"this_property": ["r²SCAN DFPT Γ-point phonons, permittivity and Born charges with their ground state (20 atoms, 45 k-points, further k-points of its own for the field's response): 3.3 min on 4 vCPUs (Intel Xeon Platinum 8124M)."]}}